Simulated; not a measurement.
{"formula": "Sr3La2N4", "space_group": "C2/m", "property": "orbital make-up of the electronic states", "method": {"name": "r²SCAN, with Löwdin's projections of the states", "program": "our DFT code", "known_error": "In our tests on 61 crystals, our DFT code and VASP agreed within 0.05 eV on a centre and 1 point on a share nine times in ten, but another choice of orbitals often changes a share by 10 to 60% of itself, and typically moves a centre by 0.1 eV, or by 0.3 for an early metal's d and 0.7 for a metal's p."}, "notes": ["Our DFT code projects the states on free atoms' orbitals, made orthogonal by Löwdin's method, and our own script averages over energy, so counts and shares are approximate.", "A shell's centre is the mean energy of the middle 80% of its filled states, over all its element's atoms, and its marks are the means around their 10% and 90% points. Its count includes its share of the bonds, so a formally empty shell has one too.", "What a shell has below the lowest energy that is counted, as in the 2s bands of N, O and F, is left out, so its count can be short.", "Energies are from the Fermi level, and states are counted down to −12 eV. A shell may have gaps between its marks, so its centre is a mean and needn't be a level. Weight in a distant band can pull a mark far out, and the centre too.", "Densities of states are of both spins, and are converged to about 5%, except beside narrow peaks and in dips. Those at the Fermi level are averaged over about 0.1 eV, so beside a steep edge they take in its tail.", "The rest of the states lies in shells that aren't named, such as most elements' outer s, or in no orbital, as between the atoms. Most metals' empty p shells aren't projected on, so their neighbours' counts and shares take in part of that weight.", "The empty d shell of Sr is projected on for the shares, and not for the counts.", "The d shells of Sr and La are wide enough to take in part of the neighbours' states, so their weight in the filled states and at the Fermi level can be too high.", "The f shell of La is empty in the free atom, so its count is mixed in from other states, and its weight in the filled states and at the Fermi level depends much on the projection."], "caution": "The crystal's structure or ground state is in some doubt; see the notes after the results.", "structure": {"cell": {"a": 12.61, "b": 3.774, "c": 9.511, "beta": 120.64}, "sites": [["Sr", "2a", 0, 0, 0], ["Sr", "4i", 0.2085, 0, 0.8254], ["La", "4i", 0.3915, 0, 0.6307], ["N", "4i", 0.2004, 0, 0.3199], ["N", "4i", 0.4104, 0, 0.1236]], "relaxed_in": "r²SCAN", "starting_structure": "a calculated one from the Alexandria database"}, "values": {"filled_shells": {"La 5d": {"electrons_per_atom": 1.9, "centre_eV": -2.2, "lower_mark_eV": -9.5, "upper_mark_eV": -0.7}, "La 4f": {"electrons_per_atom": 0.2, "centre_eV": -1.15, "lower_mark_eV": -5.6, "upper_mark_eV": -0.3}, "N 2p": {"electrons_per_atom": 4.3, "centre_eV": -1.1, "lower_mark_eV": -2.1, "upper_mark_eV": -0.3}}, "states_at_the_fermi_level_per_eV_per_atom": 0.092, "mean_states_per_eV_per_atom_in_ranges_from_the_fermi_level": {"−1.5 to 0 eV": 1.09, "−0.3 to 0 eV": 0.78, "0 to 0.3 eV": 0.072, "0 to 1.5 eV": 0.15}, "shares_at_the_fermi_level_percent": {"N 2p": 72, "Sr 4d": 10, "La 5d": 5, "La 4f": 2, "the rest": 11}, "states_at_the_fermi_level_per_eV_per_atom_of_its_element": {"Sr 4d": 0.029, "La 5d": 0.022, "La 4f": 0.007, "N 2p": 0.15}}, "ground_state": {"method": "r²SCAN", "program": "our DFT code", "energy_above_hull_meV_per_atom": 60, "magnetic_order": "none"}, "notes_on_the_results": {"notes": ["Within 1.5 eV of the Fermi level the density of states, per eV and atom and averaged over about 0.1 eV, is highest (1.84) at −0.50 eV. It stays above half of that from −0.88 to −0.18 eV. Within 1.5 eV of the Fermi level it is lowest (0.016) at the upper end of that range.", "The remaining notes are on the crystal's structure and ground state.", "The ground state's bands, in r²SCAN, touch or overlap only slightly, and that functional can close a real gap."]}, "run_times": {"this_property": ["Our DFT code, r²SCAN single point with density of states, 2 runs (9 atoms, 10×10×10 k-mesh, 19×19×19 k-mesh for the density of states): 2.1 to 4.8 min each on 16 vCPUs.", "Of these, the runs added for the analysis of the shells (methods run: r²SCAN) used 34 vCPU-minutes.", "Of these, the runs added for the analysis of the Fermi level (methods run: r²SCAN) used 77 vCPU-minutes.", "A calculation may also rest on runs that weren't added for it."]}}